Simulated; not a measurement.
{"step": "SiClF* → SiCl* + F*", "face": "CoSi₂(111)", "about": "Part of a network of reactions for the thermal atomic layer deposition of CoSi2 on itself. The slab was cut from the crystal at rev-vdW-DF2's lattice (a = 5.349 Å), and is 10.7 Å thick, with its lowest 50% of atoms held and Si outermost. In rev-vdW-DF2 it had the lowest surface energy of 18 endings of 9 low-index faces that aren't polar, each in its smallest cell, at chemical potentials midway between those of the film's equilibria with its two neighbouring solids. In rev-vdW-DF2's tests of this slab with Cl, CO and an adatom, a finer k-mesh than the energies' moved an energy of adsorption by up to 0.02 eV (1.6%), a wider cell (where the site was the same) by 0.01 eV (1.2%), and more held layers by 0.09 eV (7.5%), where the percentages are of those energies' mean size.", "method": "Plane-wave PAW DFT in our DFT code. rev-vdW-DF2 made the structures and vibrations, from starts that learned potentials proposed, and r²SCAN+rVV10, optB88-vdW and RPBE are single points on those structures. optB88-vdW is close kin to rev-vdW-DF2, so their agreement shows little, and RPBE has no dispersion, so it binds large fragments too weakly. A star marks what is adsorbed. Each fragment is alone in its cell on a clean face, where a film that grows is crowded and rough. Energies are electronic, with no zero-point energy unless they say so. The slab is Co36Si72, with its lowest 54 atoms held, in a cell of 1.12 nm² by 27.5 Å, with a dipole correction. Its k-mesh is 2×2 shifted for structures and 3×3 shifted for energies, which are extrapolated from a Gaussian smearing of 0.2 eV. Each energy had a search for lower electronic states. rev-vdW-DF2's also tested for a magnet, and the other methods have spin only where it found one. Wavenumbers are with the slab held still, so by the reduced mass the stretch of a bond to one of its atoms is too low, by up to about half where that atom is much the lighter. Reactants and products are each at their lowest found, and apart, from runs that aren't among those timed here. Atoms count as bonded within 1.22 times the sum of their covalent radii plus 0.1 Å, and hollows of different stacking aren't told apart.", "search": "The learned potential PET-MAD began 18 scans and 40 guesses with the bonds half made, and refined the lowest, which it also tried at 24 other places. Another learned potential climbed from 32 copies of the lowest tops. DFT tried 2 of the lowest paths, and a lower one may exist. Moves between sites and conformers are taken to be faster than the step. One calculator jumped between all these structures, which is the likely cause of any warning on its trajectory's energy.", "known_errors": ["Against 15 barriers of small molecules on Ru, Rh, Ir and NiAl, derived from measurements (three are those of functionals that match molecular beams, one of them RPBE), the mean absolute error was 0.41 eV (46% of the mean size) in rev-vdW-DF2, 0.50 (55%) in r²SCAN+rVV10, 0.35 (39%) in optB88-vdW and 0.16 (18%) in RPBE. On average rev-vdW-DF2 put the 7 from the gas 0.56 eV (77%) too low, the 5 splittings on the surface 0.29 eV (31%) too low and the 3 recombinations 0.28 eV (22%) too high. In rev-vdW-DF2, 29 differences between them of over 0.2 eV (0.87 on average) were 58% off, and 86% had the right sign. So rev-vdW-DF2 missed our pass mark (0.2 eV and 25%, with differences under 50% off and 85% right in sign). RPBE met it. Trends between faces are barely tested. No measured case had a halogen, a precursor or a large ligand, or was on Mo or a silicide.", "A random 162 steps were searched again on PET-MAD alone, about three times as hard and from another seed. In rev-vdW-DF2 its top was over 0.1 eV lower (about 14% of a typical barrier) in 24, and that much higher in 11. Only 10 of the lower ones were converged saddles that lead to the products, and those were at most 0.5 eV lower.", "As a test of the program alone, VASP made r²SCAN+rVV10 single points on the same structures for 1099 steps of smaller fragments without spin. Its barriers differed from our DFT code's by a mean 0.004 eV (0.6% of their mean size), and by at most 0.03."], "outcome": "The top is a saddle that was converged on DFT's forces, with a negative curvature along its mode. DFT relaxations from its two sides gave the structures before and after it. Those could stop at 0.05 eV/Å, so either may be a shelf and no true minimum.", "top_above_the_reactants_eV": {"rev-vdW-DF2": 0.93, "r²SCAN+rVV10": 1.01, "optB88-vdW": 0.94, "RPBE": 0.96, "range": "0.08 eV, 8% of their mean size (0.08 eV without RPBE)"}, "reaction_energy_eV": {"rev-vdW-DF2": 0.21, "r²SCAN+rVV10": 0.04, "optB88-vdW": 0.33, "RPBE": 0.04, "range": "0.29 eV, 187% of their mean size (0.29 eV without RPBE)", "signs": "agree"}, "rates": {"about": "By transition-state theory, at kT/h over the highest in free energy of the top and the two sides, with no tunnelling, diffusion or count of equivalent paths. Where two fragments meet, a constant is per site, and is to be multiplied by both coverages. The adsorbate's atoms vibrate harmonically on a rigid slab, with imaginary modes and those under 50 cm⁻¹ raised to that, which understates the entropy of what is loosely bound.", "°C": [200, 300, 400], "forward": {"rev-vdW-DF2_zero_point_change_to_the_top_eV": -0.03, "rev-vdW-DF2_prefactor_over_the_top_at_300_°C_per_s": "4.7e+12", "log10_rate_constant_per_s": {"rev-vdW-DF2": [3.1, 4.8, 6.0], "r²SCAN+rVV10": [2.2, 4.1, 5.4], "optB88-vdW": [3.0, 4.7, 5.9], "RPBE": [2.8, 4.5, 5.8], "range": [0.9, 0.7, 0.6], "range_without_RPBE": [0.9, 0.7, 0.6]}}, "backward": {"rev-vdW-DF2_zero_point_change_to_the_top_eV": -0.01, "rev-vdW-DF2_prefactor_over_the_top_at_300_°C_per_s": "6.4e+12", "log10_rate_constant_per_s": {"rev-vdW-DF2": [5.2, 6.6, 7.5], "r²SCAN+rVV10": [2.6, 4.4, 5.6], "optB88-vdW": [6.4, 7.5, 8.3], "RPBE": [3.2, 4.9, 6.1], "range": [3.8, 3.1, 2.7], "range_without_RPBE": [3.8, 3.1, 2.7]}}}, "in_rev-vdW-DF2": {"apart": {"SiClF*": "Si to 1 Co and 1 Si", "F*": "F to 1 Si", "SiCl*": "Si to 3 Co and 4 Si"}, "along_the_path": {"before": {"eV_against_the_top_on_the_structures_mesh": -0.92, "parting_F1–Si2_Å": 1.61, "bonded": "Si to 1 Co and 1 Si"}, "top": {"eV_against_the_top_on_the_structures_mesh": 0.0, "parting_F1–Si2_Å": 2.37, "bonded": "F to 1 Si; Si to 1 Co and 3 Si"}, "after": {"eV_against_the_top_on_the_structures_mesh": -0.21, "parting_F1–Si2_Å": 3.26, "bonded": "F to 1 Si; Si to 1 Co and 2 Si"}}, "at_the_top": {"bonds_to_the_slab_Å": {"F1–Si(s)": [1.71], "Si2–Co(s)": [2.12], "Si2–Si(s)": [2.35, 2.81, 2.88]}, "own_bonds_Å": {"Si2–Cl3": 2.04}, "bader_charge_e": -0.51, "bader_charges_e": {"F1": -0.87, "Si2": 1.05, "Cl3": -0.69}, "work_function_eV": {"clean": 5.15, "with_it": 5.02}, "d_band_centre_of_the_bonded_atoms_when_clean_eV": -1.26, "largest_move_of_a_slab_atom_Å": 0.2, "wavenumbers_cm-1": "128i 54 61 130 132 216 241 486 598", "structure_Å": "F1 0.00 0.00 1.77; Si2 -2.07 1.10 1.44; Cl3 -2.01 1.82 3.36; Si(s) 0.25 0.08 0.08; Co(s) -1.63 1.27 -0.62; Si(s) -3.71 0.03 0.14; Si(s) -1.68 3.49 -0.01"}}, "run_times": ["a search for a fragment's poses with the learned potential PET-MAD (111 atoms): 593 s on 16 vCPUs (AMD EPYC).", "a search for a step's saddles with the learned potential PET-MAD (111 atoms): 639 s on 16 vCPUs (AMD EPYC).", "rev-vdW-DF2 search for a saddle and its ends in our DFT code, with the learned potential PET-MAD choosing the steps (111 atoms): 613 s on 16 vCPUs (AMD EPYC).", "rev-vdW-DF2 relaxation of a slab in our DFT code (108 atoms): 32 s on 16 vCPUs (AMD EPYC).", "rev-vdW-DF2 single point on a slab in our DFT code, with a search for lower electronic states, 3 runs (108 to 111 atoms): 19 to 272 s each on 16 vCPUs (AMD EPYC).", "r²SCAN+rVV10 single point on a slab in our DFT code, with a search for lower electronic states, 2 runs (108 to 111 atoms): 115 to 246 s each on 16 vCPUs (AMD EPYC, Intel Xeon).", "optB88-vdW single point on a slab in our DFT code, with a search for lower electronic states, 2 runs (108 to 111 atoms): 45 to 53 s each on 16 vCPUs (AMD EPYC).", "RPBE single point on a slab in our DFT code, with a search for lower electronic states, 2 runs (108 to 111 atoms): 34 to 132 s each on 16 vCPUs (AMD EPYC, Intel Xeon).", "searches for saddles and their ends with a learned potential, and not DFT (111 atoms): 23 s on one shared H100.", "rev-vdW-DF2 force constants of an adsorbate by finite differences in our DFT code (111 atoms): 1,234 s on 16 vCPUs (Intel Xeon)."]}